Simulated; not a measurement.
{"formula": "RbCrI3", "space_group": "C2/c", "property": "effective masses", "method": {"name": "r²SCAN+U+rVV10 without spin–orbit coupling or phonons, as the bare bands' conductivity masses, averaged over each edge's carriers at 300 K", "program": "The DFT code and BoltzTraP2 26.3.1"}, "notes": ["A carrier's mass is the harmonic mean over directions.", "The distance to the next band is the least at one k-point, among the states within 0.1 eV of the edge.", "A density-of-states mass is that of one band with both spins which would hold as many carriers.", "Spin–orbit coupling on its heavy atoms can change the masses markedly.", "The moments are held in their order, which a real crystal may have lost at 300 K. Another order, even of nearly the same energy, can halve or double a heavy mass.", "Values are capped at 50 mₑ. A heavier mass is only rough, and the interpolation's noise can make it far too light.", "These masses can depend strongly on the U, and with the same U two codes differed by a quarter in one of our tests. Real carriers in such a crystal may hop as small polarons, which are left out.", "Coordinates of k are in the reciprocal axes of the conventional cell.", "The remaining notes are on the crystal's structure and ground state.", "A real form can lie above another if it is made at high pressure or temperature. DFT can also misrank two forms, as r²SCAN puts rutile above anatase, and hcp Co above bcc.", "In our tests on five chlorides and bromides, the gap in r²SCAN with a U was up to 1.5 eV too narrow.", "r²SCAN+U+rVV10 can choose the wrong magnetic order, or give one to a crystal that really has none."], "caution": "Some of these results are doubtful; see the notes after them.", "values": {"electron_mass_mₑ": 3.9, "electron_masses_by_direction_mₑ": {"along b": 2.2, "at 2° from a": 3.3, "at 2° from the normal to the ab plane": "over 50"}, "electron_density_of_states_mass_mₑ": 5.0, "effective_density_of_conduction_states_at_300_K_per_cm3": 2.8e+20, "conduction_bottom_at": "zone-boundary point k = (1, 0, 0)", "distance_to_the_next_conduction_band_of_its_spin_eV": 0.0, "distance_to_the_conduction_bottom_of_the_other_spin_eV": 0.02, "hole_mass_mₑ": 5.6, "hole_masses_by_direction_mₑ": {"at 3° from a": 3.1, "along b": 7.4, "at 3° from the normal to the ab plane": 14}, "hole_density_of_states_mass_mₑ": 4.6, "effective_density_of_valence_states_at_300_K_per_cm3": 2.4e+20, "valence_top_at": "Γ", "distance_to_the_next_valence_band_of_its_spin_eV": 0.0, "distance_to_the_valence_top_of_the_other_spin_eV": 0.06}, "structure": {"cell": {"a": 13.615, "b": 7.961, "c": 14.181, "beta": 96.84}, "sites": [["Rb", "8f", 0.1607, 0.4783, 0.3681], ["Cr", "4a", 0, 0, 0], ["Cr", "4e", 0, 0.9689, 0.25], ["I", "8f", 0.0832, 0.2173, 0.1439], ["I", "8f", 0.088, 0.2726, 0.6474], ["I", "8f", 0.1713, 0.0138, 0.9144]], "relaxed_in": "r²SCAN+U+rVV10 (U = 1 eV on Cr)", "starting_structure": "a measured one from the Crystallography Open Database"}, "ground_state": {"method": "r²SCAN+U+rVV10", "program": "dft", "energy_above_hull_meV_per_atom": 16, "magnetic_order": "ferrimagnetic"}, "notes_on_the_results": {"notes": ["Electrons, whose edge lies at the zone-boundary point k = (1, 0, 0): 2.19 mₑ along b, 3.31 at 2° from a and 110 at 2° from the normal to the ab plane, with a harmonic mean of 3.91. Their density-of-states mass, that of one band with both spins which would hold as many carriers as all their valleys do, is 4.99 mₑ. At the edge's own wavevector, the next band of its spin lies 0.01 eV higher. Among the states within 0.1 eV of the edge, that vertical distance falls to zero. The other spin's edge lies about 0.02 eV higher.", "The gap of these bands, 1.04 eV, is well under HSE06's, 2.34, but HSE06 can overstate the gaps of such compounds, so either may be the nearer.", "The remaining notes are on the crystal's structure and ground state.", "The crystal's relaxation began in space group C2 with 20 atoms in the primitive cell, and ended within 0.03 Å of the higher symmetry of space group C2/c.", "The crystal lies 16 meV per atom above another structure of this formula, one from our own calculations in space group P2_1/c.", "Its opposed Cr moments are equal, as in an antiferromagnet, and it counts as ferrimagnetic only because no symmetry relates their sites."], "on_the_method": {"known_error": "We have no test on magnets or on bands as narrow as its electrons' and holes', whose masses depend strongly on the functional and the U, and whose real carriers often hop as small polarons."}}, "run_times": {"this_property": ["r²SCAN+U+rVV10 single point with band energies, 6 runs (20 atoms, 72 k-points, spin-polarised): from 51 s (bands at 1 k-point) to 8.4 min (bands at 258 k-points) on 16 vCPUs, summing to 29 min.", "BoltzTraP2, band interpolation and Boltzmann transport (20 atoms, 8 bands, 422 irreducible k-points): 4 s on 4 vCPUs (AMD EPYC).", "Together these used 7.8 vCPU-hours."]}}